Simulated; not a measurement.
{"formula": "KAgCd2Cl6", "space_group": "C2/c", "property": "Bader charges", "method": {"name": "r²SCAN+rVV10, with Bader's analysis of the density", "program": "our DFT code", "known_error": "In our tests on over 100 crystals, our DFT code's and VASP's mean charges of an element differed by 0.01 e in the median, and by about 0.3 e at most, in perchlorates, where our DFT code's match a calculation with all the electrons."}, "notes": ["A Bader charge is not an oxidation state: in a salt it's usually smaller, and in an alloy it also counts how the atoms share the space.", "Our own script averages the atoms' charges, and gives any maximum of the density on a bond between two like atoms of a non-metal or metalloid to those atoms.", "The remaining notes are on the crystal's structure and ground state.", "r²SCAN+rVV10 puts Cu's and Ag's filled d levels too high, so such a compound's gap is typically 1 to 2 eV too narrow, and can close."], "values": {"mean_charges_e": {"K": 0.86, "Ag": 0.59, "Cd": 1.18, "Cl": -0.64}, "mean_basin_volumes_Å3": {"K": 20.3, "Ag": 23.8, "Cd": 19.9, "Cl": 32.7}}, "structure": {"cell": {"a": 13.621, "b": 11.667, "c": 7.583, "beta": 109.69}, "sites": [["K", "4e", 0, 0.1394, 0.25], ["Ag", "4e", 0, 0.7803, 0.25], ["Cd", "8f", 0.1864, 0.4342, 0.2153], ["Cl", "8f", 0.1234, 0.0607, 0.6476], ["Cl", "8f", 0.1134, 0.4103, 0.4806], ["Cl", "8f", 0.1376, 0.2482, 0.0561]], "relaxed_in": "r²SCAN+rVV10", "starting_structure": "a calculated one from the Alexandria database"}, "ground_state": {"method": "r²SCAN+rVV10", "program": "our DFT code", "energy_above_hull_meV_per_atom": 105, "magnetic_order": "none"}, "run_times": {"this_property": ["Our DFT code, r²SCAN+rVV10 single point with Bader charges (20 atoms, 75 k-points): 19 s on 16 vCPUs (Intel Xeon)."]}}